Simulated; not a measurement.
{"formula": "RbTl3Pu2Se6", "space_group": "C2/m", "property": "altermagnetism and spin splitting", "method": {"name": "r²SCAN+rVV10", "program": "dft", "known_error": "Its classing of a given order agreed with a second analysis for all 137 antiferromagnets in our tests, so it is as sure as the calculated order and structure."}, "notes": ["These values belong to the calculated collinear order, which may well not be the real one, and another order would have others.", "The values leave out spin–orbit coupling.", "The remaining notes are on the crystal's structure and ground state.", "A partly filled 5f shell has several states in r²SCAN, and a calculation can end in one that is up to 0.1 eV per atom above the lowest, with another gap and another ranking of the magnetic orders.", "The moments on plutonium are the spins alone, without the orbital moment, which opposes the spin and is usually as large or larger. The real moments on plutonium, and their order, may be quite different, or they may vanish. With five 5f electrons plutonium's real moment is about 1 μB at most, and with six it is zero, so a larger spin here doesn't mean a larger real moment.", "r²SCAN puts the filled 5f levels of plutonium too high and the empty ones too low, which can close a gap.", "r²SCAN+rVV10 can give a metal moments that are too large, or that the real one lacks, and can choose the wrong order."], "caution": "The crystal's structure or ground state is in some doubt; see the notes after the results.", "structure": {"cell": {"a": 19.31, "b": 4.261, "c": 9.022, "beta": 100.02}, "sites": [["Rb", "2a", 0, 0, 0], ["Tl", "2c", 0, 0, 0.5], ["Tl", "4i", 0.339, 0, 0.158], ["Pu", "4i", 0.3257, 0, 0.6554], ["Se", "4i", 0.1738, 0, 0.5672], ["Se", "4i", 0.1791, 0, 0.1345], ["Se", "4i", 0.4728, 0, 0.7048]], "relaxed_in": "r²SCAN+rVV10", "starting_structure": "a calculated one from the Alexandria database"}, "values": {"is_altermagnet": false, "largest_spin_moment_within_a_sphere_μB": 4.55}, "ground_state": {"method": "r²SCAN+rVV10", "program": "dft", "energy_above_hull_meV_per_atom": 53, "magnetic_order": "antiferromagnetic"}, "notes_on_the_results": {"notes": ["In the calculated order, spins are parallel out to 7.38 Å, and opposed in all of the Pu–Pu pairs at 7.62 Å and in all at 7.73 Å. The real crystal's pattern can be another.", "It isn't an altermagnet, since a translation takes one spin's atoms to the other's, which makes the two spins' bands the same at every k-point. None of the orders that were searched is one.", "The remaining notes are on the crystal's structure and ground state.", "Spin–orbit coupling takes the ground state's density of states at the Fermi level from 0.28 to 0.62 per eV per atom. So large a change may come from a sharp peak, and is then unreliable."]}}